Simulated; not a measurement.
{"formula": "Co2MnGe", "space_group": "P4/mmm", "property": "Bader charges", "method": {"name": "r²SCAN, with Bader's analysis of the density", "program": "our DFT code", "known_error": "In our tests on over 100 crystals, our DFT code's and VASP's mean charges of an element differed by 0.01 e in the median, and by about 0.3 e at most, in perchlorates, where our DFT code's match a calculation with all the electrons."}, "notes": ["A Bader charge is not an oxidation state: in a salt it's usually smaller, and in an alloy it also counts how the atoms share the space.", "Our own script averages the atoms' charges, and gives any maximum of the density on a bond between two like atoms of a non-metal or metalloid to those atoms.", "Electrons between the atoms, as in an electride, count as an atom's unless the density has a maximum there.", "The remaining notes are on the crystal's structure and ground state.", "r²SCAN puts the magnetic metals Cr, Fe and Co too low in energy beside many of their compounds, so one that has been made can seem unstable, most of all where that element is among its competing phases.", "r²SCAN can give a metal moments that are too large, or that the real one lacks, and can choose the wrong order."], "values": {"mean_charges_e": {"Co": -0.28, "Mn": 0.57, "Ge": -0.02}, "mean_basin_volumes_Å3": {"Co": 11.6, "Mn": 10.2, "Ge": 13.1}}, "structure": {"cell": {"a": 3.955, "c": 2.965}, "sites": [["Co", "2e", 0, 0.5, 0.5], ["Mn", "1a", 0, 0, 0], ["Ge", "1c", 0.5, 0.5, 0]], "relaxed_in": "r²SCAN", "starting_structure": "a calculated one from the Open Quantum Materials Database"}, "ground_state": {"method": "r²SCAN", "program": "our DFT code", "energy_above_hull_meV_per_atom": 72, "magnetic_order": "ferromagnetic"}, "notes_on_the_results": {"notes": ["The remaining notes are on the crystal's structure and ground state.", "The crystal lies 72 meV per atom above another structure of this formula, one from the Materials Project in space group Fm-3m."]}, "run_times": {"this_property": ["Our DFT code, r²SCAN single point with Bader charges (4 atoms, 4,320 k-points, spin-polarised): 84 s on 4 vCPUs (AMD EPYC)."]}}